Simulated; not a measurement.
{"formula": "Tl5IBr4", "space_group": "I4/mmm", "property": "relaxed structure and formation energy", "method": {"name": "r²SCAN+rVV10", "program": "our DFT code"}, "notes": ["A learned potential took the relaxation's first steps, and DFT finished it. No distortion of lower symmetry was looked for, except any that an order of spins or orbitals brings, so the crystal may be unstable against one.", "The values with spin–orbit coupling rest on a further run, with no atom moved. All the others leave it out. In our tests on six compounds, our DFT code and VASP differed by 0.01 eV per atom on average in the coupling's effect on the formation energy.", "The hull is built from a list of measured and predicted phases of these elements, in the same method. Most of those were relaxed by a learned potential and then loosely by DFT, which in a few left the potential's cell as it was.", "Without spin–orbit coupling, which lowers free atoms of Tl, Pb, Bi and Po, the cohesive energy is too high.", "A label such as Tl1 counts that element's sites, in the structure's order.", "The formation energy is relative to hcp Tl, solid I₂ and solid Br₂.", "Without spin–orbit coupling, the gap in r²SCAN+rVV10 of a halide of Tl or Pb is typically about 10% too narrow.", "With spin–orbit coupling a gap in r²SCAN+rVV10 is usually too narrow, so it needn't be nearer the real one than the gap without."], "values": {"formation_energy_eV_per_atom": -0.869, "energy_above_hull_meV_per_atom": 39, "cohesive_energy_eV_per_atom": 2.78, "band_gap_eV": 1.89, "gap_is_direct": true, "least_direct_gap_eV": 1.89, "density_g_per_cm3": 6.55, "volume_Å3_per_atom": 37.22, "magnetic_order": "none", "formation_energy_with_spin_orbit_eV_per_atom": -0.785, "band_gap_with_spin_orbit_eV": 1.62, "least_direct_gap_with_spin_orbit_eV": 1.62, "dimensions_of_bonding": 3, "is_polar": false, "nearest_neighbours_Å": {"Tl–Br": 3.27, "Tl–I": 3.34}, "neighbours": {"Tl1": "2 Br at 3.33 Å and 4 I at 3.34 Å [TlBr₂I₄ octahedron]", "Tl2": "6 Br (1 at 3.27, 1 at 3.32 and 4 at 3.34 Å) [TlBr₆ octahedron]", "Tl3": "5 Br (1 at 3.29 and 4 at 3.34 Å) and 1 I at 3.46 Å [TlBr₅I octahedron]", "I": "6 Tl (4 at 3.34 and 2 at 3.46 Å)", "Br1": "6 Tl (1 at 3.32, 1 at 3.33 and 4 at 3.34 Å)", "Br2": "6 Tl (1 at 3.27, 1 at 3.29 and 4 at 3.34 Å)"}, "lowest_mixture_of_other_formulas": [{"formula": "TlBr", "space_group": "Pm-3m", "share_of_atoms": 0.8, "formation_energy_eV_per_atom": -0.954, "structure_is_from": "the Materials Project"}, {"formula": "TlI", "space_group": "Cmcm", "share_of_atoms": 0.2, "formation_energy_eV_per_atom": -0.724, "structure_is_from": "the Materials Project"}], "energy_above_that_mixture_meV_per_atom": 39}, "structure": {"cell": {"a": 4.726, "c": 33.324}, "sites": [["Tl", "2a", 0, 0, 0], ["Tl", "4e", 0, 0, 0.1995], ["Tl", "4e", 0, 0, 0.3963], ["I", "2b", 0, 0, 0.5], ["Br", "4e", 0, 0, 0.1], ["Br", "4e", 0, 0, 0.2976]], "relaxed_in": "r²SCAN+rVV10", "before_relaxation": {"source": "a calculated one from the Alexandria database", "space_group": "I4/mmm", "cell": {"a": 4.837, "c": 34.085}, "sites": [["Tl", "2a", 0, 0, 0], ["Tl", "4e", 0, 0, 0.2], ["Tl", "4e", 0, 0, 0.3965], ["I", "2b", 0, 0, 0.5], ["Br", "4e", 0, 0, 0.1008], ["Br", "4e", 0, 0, 0.2983]]}}, "notes_on_the_results": {"notes": ["Through its 4 I and 2 Br, Tl1 shares edges with 12 Tl, and corners with 6 Tl (Tl–Br/I–Tl 180°). Through its 6 Br, Tl2 shares edges with 12 Tl, and corners with 6 Tl (Tl–Br–Tl 177 to 180°). Through its 1 I and 5 Br, Tl3 shares edges with 12 Tl, and corners with 6 Tl (Tl–Br/I–Tl 176 to 180°).", "Another structure of this formula, one from Alexandria in space group C2/m, lies 8 meV per atom below the crystal. That structure has a formation energy of −0.876 eV per atom and 37.0 Å³ per atom, and is listed with 10 atoms in its primitive cell. On its own mesh of k-points, that structure's gap is 2.3 eV in r²SCAN+rVV10.", "No moments survive from a start with parallel spins.", "The band gap is direct, at the zone-boundary point k = (0.5, 0, 0.5). Here k is in the reciprocal axes of the conventional cell."], "on_the_method": {"known_error": "On compounds with a large volume per atom in our tests, it missed measured formation enthalpies by 0.06 eV per atom and volumes by 1.7% on average. Its competing phases and elements may have used any of our builds. Put on one zero, their energies agreed within 0.13 meV per atom in nine of ten, but about one magnetic run in fifty ended in another state."}}, "run_times": {"relaxation_and_ground_state": ["The learned potential PET-MAD, first guess at the structure, which DFT may not use (10 atoms): 14 s on 4 vCPUs (AMD EPYC).", "Our DFT code, r²SCAN+rVV10 single point, 2 runs (10 atoms, 25 k-points): 9 s and 14 s (spin-polarised) on 4 vCPUs (Intel Xeon).", "Our DFT code, r²SCAN+rVV10 relaxation (10 atoms, 25 k-points, 5 steps): 17 s on 4 vCPUs (Intel Xeon).", "Our DFT code, r²SCAN+rVV10 relaxation (10 atoms, 128 k-points, 2 steps): 7 s on 16 vCPUs (Intel Xeon).", "Our DFT code, r²SCAN+rVV10 single point with band energies, 2 runs (10 atoms, 25 k-points): 15 s (bands at 31 k-points) and 24 s (bands at 16 k-points) on 4 vCPUs (Intel Xeon).", "Our DFT code, r²SCAN+rVV10+SOC single point with band energies, 2 runs (10 atoms, 25 k-points): 9 s (bands at 8 k-points) and 12 s (with a search for the band edges over many further k-points) on 16 vCPUs (Intel Xeon).", "Together these used 14 vCPU-minutes."]}}